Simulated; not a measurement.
{"formula": "Sr2PtHfO6", "space_group": "Fm-3m", "property": "relaxed structure and formation energy", "method": {"name": "r²SCAN", "program": "our DFT code", "known_error": "On oxides and halides in our tests, it missed measured formation enthalpies by 0.07 eV per atom and volumes by 1% on average. Its competing phases and elements may have used any of our builds. Put on one zero, their energies agreed within 0.13 meV per atom in nine of ten, but about one magnetic run in fifty ended in another state."}, "notes": ["A learned potential took the relaxation's first steps, and DFT finished it. No distortion of lower symmetry was looked for, except any that an order of spins or orbitals brings, so the crystal may be unstable against one.", "The values with spin–orbit coupling rest on a further run, with no atom moved. All the others leave it out. In our tests on six compounds, our DFT code and VASP differed by 0.01 eV per atom on average in the coupling's effect on the formation energy.", "The hull is built from a list of measured and predicted phases of these elements, in the same method. Most of those were relaxed by a learned potential and then loosely by DFT, which in a few left the potential's cell as it was.", "In our tests the cohesive energies of 22 transition metals missed by 0.4 eV per atom on average, and a compound carries its elements' errors in proportion.", "The formation energy is relative to fcc Sr (ferromagnetic in r²SCAN, unlike the real metal; the moments lower that metal by about 8 meV per Sr atom), fcc Pt, hcp Hf and O₂ molecules.", "In our tests on compounds of Rh, Ir, Pd, Pt or Au with oxygen or a halogen, the gap in r²SCAN was typically 30 to 50% narrower than HSE06's, which may itself be too wide.", "With spin–orbit coupling a gap in r²SCAN is usually too narrow, so it needn't be nearer the real one than the gap without."], "caution": "Some of these results are doubtful; see the notes after them.", "structure": {"cell": {"a": 8.053}, "sites": [["Sr", "8c", 0.25, 0.25, 0.25], ["Pt", "4a", 0, 0, 0], ["Hf", "4b", 0.5, 0.5, 0.5], ["O", "24e", 0.2469, 0, 0]], "relaxed_in": "r²SCAN", "before_relaxation": {"source": "a calculated one from the Alexandria database", "space_group": "Fm-3m", "cell": {"a": 8.123}, "sites": [["Sr", "8c", 0.25, 0.25, 0.25], ["Pt", "4a", 0, 0, 0], ["Hf", "4b", 0.5, 0.5, 0.5], ["O", "24e", 0.2479, 0, 0]]}}, "values": {"formation_energy_eV_per_atom": -2.687, "energy_above_hull_meV_per_atom": 17, "cohesive_energy_eV_per_atom": 5.96, "band_gap_eV": 2.37, "gap_is_direct": true, "least_direct_gap_eV": 2.37, "density_g_per_cm3": 8.2, "volume_Å3_per_atom": 13.06, "magnetic_order": "none", "formation_energy_with_spin_orbit_eV_per_atom": -2.698, "band_gap_with_spin_orbit_eV": 2.26, "least_direct_gap_with_spin_orbit_eV": 2.27, "dimensions_of_bonding": 3, "is_polar": false, "nearest_neighbours_Å": {"Pt–O": 1.99, "Hf–O": 2.04, "Sr–O": 2.85}, "neighbours": {"Sr": "12 O at 2.85 Å [SrO₁₂ cuboctahedron]", "Pt": "6 O at 1.99 Å [PtO₆ octahedron]", "Hf": "6 O at 2.04 Å [HfO₆ octahedron]", "O": "1 Pt at 1.99 Å, 1 Hf at 2.04 Å (Pt–O–Hf 180°) and 4 Sr at 2.85 Å"}, "shortest_distances_of_other_pairs_Å": {"Sr–Pt": 3.49, "Sr–Hf": 3.49}, "lowest_mixture_of_other_formulas": [{"formula": "SrHfO3", "space_group": "Pnma", "share_of_atoms": 0.5, "formation_energy_eV_per_atom": -3.652, "structure_is_from": "the Materials Project"}, {"formula": "SrPtO3", "space_group": "Cmcm", "share_of_atoms": 0.5, "formation_energy_eV_per_atom": -1.721, "structure_is_by_analogy": true}], "energy_above_that_mixture_meV_per_atom": -1}, "notes_on_the_results": {"notes": ["Through its 12 O, Sr shares faces with 6 Sr, 4 Pt and 4 Hf, and corners with 12 Sr. Through its 6 O, Pt shares faces with 8 Sr, and corners with 6 Hf. Through its 6 O, Hf shares faces with 8 Sr, and corners with 6 Pt.", "The crystal lies 17 meV per atom above another structure of this formula, one built by analogy with a form of Sr₂FePtO₆, in space group P2_1/c. That structure has a formation energy of −2.704 eV per atom and 12.9 Å³ per atom, and is listed with 20 atoms in its primitive cell. On its own mesh of k-points, that structure's gap is 2.2 eV in r²SCAN.", "No moments survive from a start with parallel spins.", "The band gap is direct, at X. The conduction bands are as low at Γ, to within 0.01 eV."]}, "run_times": {"relaxation_and_ground_state": ["The learned potential PET-MAD, first guess at the structure, which DFT may not use (10 atoms): 14 s on 4 vCPUs (Intel Xeon).", "Our DFT code, r²SCAN single point, 3 runs (10 atoms): from 3 s (7×7×7 k-mesh) to 6 s (4×4×4 k-mesh, spin-polarised) on 4 vCPUs (AMD EPYC), summing to 12 s.", "Our DFT code, r²SCAN relaxation (10 atoms, 4×4×4 k-mesh, 5 steps): 5 s on 4 vCPUs (AMD EPYC).", "Our DFT code, r²SCAN single point with band energies, 2 runs (10 atoms, 4×4×4 k-mesh): 5 s (bands at 33 k-points) and 5 s (bands at 6 k-points) on 4 vCPUs (AMD EPYC).", "Our DFT code, r²SCAN+SOC single point with band energies (10 atoms, 4×4×4 k-mesh, bands at 7 k-points): 6 s on 4 vCPUs (AMD EPYC).", "Our DFT code, r²SCAN+SOC single point with band energies (10 atoms, 4×4×4 k-mesh, with a search for the band edges over many further k-points): 6 s on 16 vCPUs (Intel Xeon).", "Together these used 4.7 vCPU-minutes."]}}